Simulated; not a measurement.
{"formula": "C4H8AgNO4S2", "space_group": "P2_1/c", "property": "band gap under pressure", "method": {"name": "r²SCAN+rVV10, from cells of slightly less and more volume with the shape and atoms relaxed, at 0 K", "program": "dft", "known_error": "In our tests of r²SCAN on nine mostly stiff crystals without moments, the gap's dE/d ln V was on average 1.0 eV from the measured one and its dE/dP 7 meV per GPa, though a soft crystal's error per GPa can be many times that."}, "notes": ["Its molecules, chains or layers are only weakly bound to one another, so the modulus, and any slope per GPa, is rough.", "The remaining notes are on the crystal's structure and ground state.", "r²SCAN+rVV10 puts Cu's and Ag's filled d levels too high, so such a compound's gap is typically 0.6 to 1.1 eV too narrow, and can close."], "values": {"gap_slope_with_pressure_meV_per_GPa": -218, "gap_slope_with_log_volume_eV": 3.98, "least_direct_gap_slope_with_log_volume_eV": 3.78, "hydrostatic_bulk_modulus_GPa": 18.2}, "structure": {"cell": {"a": 9.29, "b": 6.563, "c": 14.472, "beta": 114.2}, "sites": [["Ag", "4e", 0.2029, 0.218, 0.3322], ["C", "4e", 0.1517, 0.7314, 0.4134], ["C", "4e", 0.2362, 0.7217, 0.2507], ["C", "4e", 0.3238, 0.6731, 0.4526], ["C", "4e", 0.3407, 0.6293, 0.7251], ["O", "4e", 0.0737, 0.243, 0.466], ["O", "4e", 0.1993, 0.1736, 0.6266], ["O", "4e", 0.3225, 0.1637, 0.5273], ["O", "4e", 0.4315, 0.5014, 0.8064], ["N", "4e", 0.197, 0.1938, 0.5406], ["H", "4e", 0.0762, 0.5985, 0.403], ["H", "4e", 0.1271, 0.6617, 0.9626], ["H", "4e", 0.1679, 0.6302, 0.1841], ["H", "4e", 0.2643, 0.5305, 0.6637], ["H", "4e", 0.3555, 0.5642, 0.5149], ["H", "4e", 0.4014, 0.6945, 0.9765], ["H", "4e", 0.4158, 0.7193, 0.6987], ["H", "4e", 0.4811, 0.0785, 0.6431], ["S", "4e", 0.0983, 0.6448, 0.7915], ["S", "4e", 0.3526, 0.544, 0.3504]], "relaxed_in": "r²SCAN+rVV10", "starting_structure": "a measured one from the Crystallography Open Database"}, "ground_state": {"method": "r²SCAN+rVV10", "program": "dft", "energy_above_hull_meV_per_atom": 403, "band_gap_eV": 2.66, "magnetic_order": "none"}, "notes_on_the_results": {"notes": ["With 2% less and more volume (steps of 0.02 in ln V), and the shape and atoms relaxed, the pressure changes by +0.39 and −0.34 GPa, which is a bulk modulus of 18.2 GPa. Each 1% of volume changes a by 0.42%, b by 0.04% and c by 0.47%, and the angles too.", "The r²SCAN+rVV10 gap changes by −77 meV when squeezed and by +82 meV when stretched, so dE/d ln V is 3.98 eV and dE/dP is −218.0 meV per GPa.", "The least direct gap changes by −77 meV when squeezed and by +75 meV when stretched, so its dE/d ln V is 3.78 eV and its dE/dP is −207.2 meV per GPa.", "The remaining notes are on the crystal's structure and ground state.", "Its volume ends 6% smaller than in the measured structure from which it began. The calculation leaves out thermal and zero-point expansion."]}, "run_times": {"this_property": ["r²SCAN+rVV10 relaxation in a fixed cell, 9 runs (80 atoms, 50 k-points): from 34 s (1 step) to 3.2 min (10 steps) on 16 vCPUs (Intel Xeon), summing to 16 min.", "r²SCAN+rVV10 single point with band energies, 3 runs (80 atoms, 12 k-points): from 22 s to 40 s (both of those: bands at 27 k-points) on 16 vCPUs (Intel Xeon), summing to 94 s.", "Together these used 4.8 vCPU-hours."]}}